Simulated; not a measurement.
{"formula": "Sc3Rh4Cu", "space_group": "R-3m", "property": "relaxed structure and formation energy", "method": {"name": "r²SCAN", "program": "dft", "known_error": "On alloys and other crystals with few anions or none in our tests, it missed measured formation enthalpies by 0.05 eV per atom and volumes by 1.5% on average. Its competing phases and elements may have used any of our builds. Put on one zero, their energies agreed within 0.13 meV per atom in nine of ten, but about one magnetic run in fifty ended in another state."}, "notes": ["A learned potential took the relaxation's first steps, and DFT finished it. No distortion of lower symmetry was looked for, except any that an order of spins or orbitals brings, so the crystal may be unstable against one.", "The hull is built from a list of measured and predicted phases of these elements, in the same method. Most of those were relaxed by a learned potential and then loosely by DFT, which in a few left the potential's cell as it was.", "In our tests the cohesive energies of 22 transition metals missed by 0.4 eV per atom on average, and a compound carries its elements' errors in proportion.", "The states at the Fermi level are averaged over about 0.1 eV.", "A label such as Sc1 counts that element's sites, in the structure's order.", "The formation energy is relative to hcp Sc (ferromagnetic in r²SCAN, unlike the real metal; the moments lower that metal by about 40 meV per Sc atom), fcc Rh and fcc Cu.", "Our list of phases has no other structure of this formula, so none was compared."], "values": {"formation_energy_eV_per_atom": -0.841, "energy_above_hull_meV_per_atom": 0, "cohesive_energy_eV_per_atom": 5.56, "band_gap_eV": 0.0, "states_at_fermi_level_per_eV_per_atom": 0.39, "unenhanced_sommerfeld_coefficient_mJ_per_K2_per_mol_of_atoms": 0.92, "density_g_per_cm3": 8.21, "volume_Å3_per_atom": 15.43, "magnetic_order": "none", "dimensions_of_bonding": 3, "is_polar": false, "nearest_neighbours_Å": {"Sc–Rh": 2.6, "Rh–Cu": 2.7}, "neighbours": {"Sc1": "8 Rh (2 at 2.67 and 6 at 2.72 Å) and 6 Sc at 3.23 Å", "Sc2": "8 Rh at 2.60 to 2.89 Å, 3 Cu at 3.05 Å and 3 Sc at 3.23 Å", "Rh1": "5 Sc (1 at 2.60, 3 at 2.66 and 1 at 2.67 Å), 3 Cu at 2.73 Å and 6 Rh (3 at 3.10 and 3 at 3.18 Å)", "Rh2": "1 Cu at 2.70 Å, 7 Sc (3 at 2.72, 3 at 2.77 and 1 at 2.89 Å) and 6 Rh (3 at 3.10 and 3 at 3.16 Å)", "Cu": "8 Rh (2 at 2.70 and 6 at 2.73 Å) and 6 Sc at 3.05 Å"}, "lowest_mixture_of_other_formulas": [{"formula": "Sc5Rh6Cu", "space_group": "Immm", "share_of_atoms": 0.833, "formation_energy_eV_per_atom": -0.919, "structure_is_by_analogy": true}, {"formula": "ScRh3", "space_group": "Pm-3m", "share_of_atoms": 0.111, "formation_energy_eV_per_atom": -0.646, "structure_is_from": "the Materials Project"}, {"formula": "Cu", "share_of_atoms": 0.056}], "energy_above_that_mixture_meV_per_atom": -3}, "structure": {"cell": {"a": 4.437, "c": 21.723}, "sites": [["Sc", "3a", 0, 0, 0], ["Sc", "6c", 0, 0, 0.2427], ["Rh", "6c", 0, 0, 0.1231], ["Rh", "6c", 0, 0, 0.3758], ["Cu", "3b", 0, 0, 0.5]], "relaxed_in": "r²SCAN", "before_relaxation": {"source": "a calculated one from the Alexandria database", "space_group": "R-3m", "cell": {"a": 4.474, "c": 21.979}, "sites": [["Sc", "3a", 0, 0, 0], ["Sc", "6c", 0, 0, 0.2429], ["Rh", "6c", 0, 0, 0.1229], ["Rh", "6c", 0, 0, 0.3756], ["Cu", "3b", 0, 0, 0.5]]}}, "notes_on_the_results": {"notes": ["The relaxed crystal is itself among the listed phases, one from Alexandria.", "No lower state came from starting with parallel spins."]}, "run_times": {"relaxation_and_ground_state": ["The learned potential PET-MAD, first guess at the structure, which DFT may not use (8 atoms): 13 s on 4 vCPUs (AMD EPYC).", "r²SCAN single point, 5 runs (8 atoms): from 7 s (256 k-points, light settings) to 14 s (256 k-points, spin-polarised, light settings) on 4 vCPUs (AMD EPYC), summing to 56 s.", "r²SCAN relaxation (8 atoms, 338 k-points, 5 steps): 15 s on 4 vCPUs (AMD EPYC).", "r²SCAN single point with band energies (8 atoms, 392 k-points, bands at 180 k-points): 25 s on 4 vCPUs (AMD EPYC).", "Together these used 7.3 vCPU-minutes."]}}